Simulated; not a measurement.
{"material": "amorphous La₂Hf₂O₇", "defect": "interstitial F", "method": "These results are calculated by density functional theory, in the hybrid HSE06 unless a key names another functional. The film is modelled by 6 periodic cells, with no surface, which were chosen from 8 for a low energy and a wide gap. First the learned potential PET-MAD-S 1.6 quenched them from the melt at about 80 K/ps, with springs to keep hot anions from pairing. r²SCAN then aged each by keeping whichever of over 100 local disturbances lowered it, and r²SCAN+rVV10 relaxed it to zero stress. Plain r²SCAN then relaxed its atoms once more. Each site is a random hollow of a cell. The film only relaxes about the defect, and isn't melted or annealed with it, so an impurity that was there during growth may be bonded otherwise. The search can move the defect by a bond or more, and to another place at each charge. Our plane-wave PAW DFT code relaxed each charge at fixed volume and spin, first in r²SCAN (500 eV) from distorted starts and from the neighbouring charges' structures, and then in HSE06 (450 eV) from the best of those, at Γ. Spin–orbit coupling and zero-point motion are left out. Charged cells have Kumagai and Oba's correction, and vertical levels that of Gake et al., both in our own code, with the film's dielectric constants from perturbation theory in r²SCAN, at Γ in one to three of its cells.", "known_error": "In our tests, mostly on vacancies, H and main-group guests in oxides and nitrides, a site's thermodynamic level in HSE06 moved by 0.05 eV in VASP at the same structures (root mean square), by 0.2 in a cell four times as large, and by 0.2 with 60% more starts, which moved a mean of six sites by 0.1. Most hardly moved, and a few by 1 eV or more. Those starts moved HSE06's vertical levels by 0.4 eV, and formation energies in both HSE06 and r²SCAN by 0.2, apart from two sites in Si₃N₄. Where we compared them, HSE06's gaps of such cells lay from about 1.5 eV under measured ones (SiO₂ and AlN) to about 1 over (Nb₂O₅), so whether a level near an edge is in a real film's gap isn't settled.", "check_against_measurements": "In HSE06, eleven vertical levels in amorphous oxides were 0.9 eV from measured absorption, photoemission and detrapping energies (root mean square), which misses our bar of 0.6, though an absorption also has the attraction that these leave out. The error in a change was 1.2 eV, against 2.1 for predicting none. HSE06's thermodynamic levels in two silicate glasses failed against redox potentials in melts: under 80% of pairs were in order, and changes were worse than predicting none. A melt compensates each charge and these cells don't, and the errors follow the defect's charge, by about 1 eV for each unit.", "definitions": "A level is the Fermi level at which two relaxed charges are equal in energy, whatever barrier lies between them. A vertical level keeps the atoms of its first charge, and has no attraction between electron and hole. Each method's edges are its own highest filled and lowest empty levels of the same cell with nothing added. They can be tail states, and they and the film's own traps can lie on the miscoordinated atoms that a fast quench leaves. U is the level at which a charge gains an electron less that at which it loses one. It is given only at sites where every carrier is on or beside the defect, so its mean needn't be the difference of the mean levels. A carrier counts as spread if under about half of it lies in a sphere of 15 atoms' volume. So small a cell can't hold a shallow, hydrogen-like state. A state with no unpaired electron is spin-restricted. Each method has its own state of each charge, which is the lowest that it found, except that one with a spread carrier has to be 0.7 eV lower to count, and one with a carrier trapped elsewhere 0.5 eV. Charges that weren't tried can be lower, as the film itself can trap further carriers. A bond is any contact within 0.45 Å of the covalent radii's sum that no third atom bridges at over 80°. Formation energies have the Fermi level at the method's own valence edge, and exchange atoms with F₂ molecules. They leave out what the glass itself gained, where undoing the defect shows a gain.", "charges_tried": ["0", "−1"], "sites": 6, "levels": [{"charges": "0/−1", "above_valence_edge_in_hse06_ev": {"mean": 0.92, "standard_deviation": 0.1, "sites": 6}, "below_conduction_edge_in_hse06_ev": {"mean": 4.41, "standard_deviation": 0.14, "sites": 6}, "above_valence_edge_by_site_in_hse06_ev": [0.81, 0.95, 1.08, 0.86, 0.86, 0.98], "above_valence_edge_where_all_carriers_are_on_or_beside_the_defect_in_hse06_ev": {"mean": 0.91, "standard_deviation": 0.11, "sites": 5}, "above_valence_edge_in_r2scan_ev": {"mean": 0.25, "standard_deviation": 0.15, "sites": 6}, "notes_on_hse06": ["At 5 of the 6 sites the spin changes on the atoms beside the F, and hardly on the F itself.", "At 1 of the 6 sites a carrier lies mainly on the film's atoms beyond the defect's first neighbours at charge 0, in a trap that the film has anyway or that the defect made."]}], "vertical_levels": [{"from_charge": "0", "to_charge": "−1", "above_valence_edge_in_hse06_ev": {"mean": 2.75, "standard_deviation": 0.15, "sites": 5}, "below_conduction_edge_in_hse06_ev": {"mean": 2.57, "standard_deviation": 0.19, "sites": 5}, "above_valence_edge_by_site_in_hse06_ev": [2.53, 2.89, 2.88, 2.78, 2.69, null], "notes_on_hse06": ["At 1 of the 6 sites there is no value, as a carrier lay away from the defect, the orbital nearest the gap wasn't the defect's, the changed state wasn't found on it, or a calculation failed. The mean leaves such sites out."]}], "states_in_hse06": [{"charge": "0", "sites_by_where_its_carriers_lie": {"on or beside the defect": 5, "some trapped elsewhere in the film": 1}, "sites_where_it_is_the_lowest_of_the_charges_tried_somewhere_in_the_gap": 6, "sites_by_unpaired_electrons": {"1": 6}, "sites_by_element_with_most_spin": {"O": 6}, "the_guests_spin_and_bonds_are_of": "the 5 of these sites with no carrier elsewhere", "spin_on_the_added_F_where_the_state_has_unpaired_electrons": {"mean": 0.01, "standard_deviation": 0.01, "sites": 5}, "bonds_of_the_added_F": {"La": {"mean_number": 2.4, "mean_length_angstrom": 2.54}, "Hf": {"mean_number": 0.8, "mean_length_angstrom": 2.25}}, "formation_energy_in_hse06_ev": {"mean": -1.98, "standard_deviation": 0.36, "sites": 6}, "formation_energy_in_r2scan_ev": {"mean": -2.29, "standard_deviation": 0.37, "sites": 6}}, {"charge": "−1", "sites_where_it_is_the_lowest_of_the_charges_tried_somewhere_in_the_gap": 6, "sites_by_unpaired_electrons": {"0": 6}, "bonds_of_the_added_F": {"La": {"mean_number": 2.2, "mean_length_angstrom": 2.45}, "Hf": {"mean_number": 0.8, "mean_length_angstrom": 2.25}}, "formation_energy_in_hse06_ev": {"mean": -1.05, "standard_deviation": 0.38, "sites": 6}, "formation_energy_in_r2scan_ev": {"mean": -2.04, "standard_deviation": 0.39, "sites": 6}}], "film": {"cells": 6, "atoms_in_a_cell": {"Hf": 20, "La": 20, "O": 70}, "atoms_of_all_its_cells_by_number_of_bonds_in_r2scan": {"Hf": {"5": 11, "6": 97, "7": 12}, "La": {"5": 4, "6": 22, "7": 49, "8": 41, "9": 4}, "O": {"2": 1, "3": 117, "4": 283, "5": 19}}, "density_in_r2scan_rvv10_g_per_cm3": 7.65, "static_dielectric_constant_in_r2scan": 21.95, "electronic_dielectric_constant_in_r2scan": 4.19, "gap_in_hse06_ev": 5.33, "gap_in_r2scan_ev": 4.24, "cells_found_to_trap_one_hole_stably_with_nothing_added_in_hse06": "6 of 6", "level_of_that_hole_above_valence_edge_in_hse06_ev": {"mean": 0.78, "standard_deviation": 0.09, "sites": 6}, "cells_found_to_trap_one_electron_stably_with_nothing_added_in_hse06": "6 of 6", "level_of_that_electron_above_valence_edge_in_hse06_ev": {"mean": 4.6, "standard_deviation": 0.2, "sites": 6}}, "run_times": ["a batch of r²SCAN relaxations in our DFT code, 61 runs (110 to 111 atoms): 16 to 1,570 s each on 16 vCPUs (AMD EPYC).", "a batch of HSE06 relaxations in our DFT code, 25 runs (2 to 111 atoms): 12 to 780 s each on 16 vCPUs (AMD EPYC).", "a batch of HSE06 single points in our DFT code, 5 runs (111 atoms): 53 to 61 s each on 16 vCPUs (AMD EPYC)."]}